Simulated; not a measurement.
{"series": "Scattering at one chosen face of each conductor, with a thin quenched layer of Co", "what_changes": "the conductor, and with it the face", "about": "These values are gathered from the members' own records, and the series may have further members that aren't given here. A pair of members is compared in the methods that have both. The methods disagree on it if two put it in opposite orders, each by more than any stated margin, and it's otherwise too close to tell if one is within that margin. Signs are counted likewise. A percentage is null where the mean size is within the margin. Agreement between methods doesn't show that they're right.", "quantities": [{"quantity": "drift_lost", "methods_and_checks": ["Plane-wave PAW DFT in the DFT code gave the probabilities with which the face reflects each Bloch state at the Fermi level of a half-infinite crystal into each other one. Boltzmann's equation then gave what that costs a current along the face, with the crystal's own band velocities and one mean free path for all states. Nothing is fitted. Structures were relaxed in r²SCAN (with rVV10 under a sheet), in cells about 1 nm wide, but for steps and ordered layers. A learned potential first relaxed any defects and roughness, and annealed or melted any cover that was laid at random, which may have ordered. All methods share those structures. Faces and their endings were chosen by their geometry, and not by their energies. drift_lost is 0 for a face that keeps every electron's velocity along it, and 1 for a diffuse one, and it passes 1 where electrons are turned back. One minus it is the specularity that gives a thick film the same resistivity under Fuchs' boundary condition on this crystal's own Fermi surface. That isn't the one that the free-electron formula would fit, nor the share that keeps its wavevector. The added resistivity times the thickness is for one such face on a film that is much thicker than the mean free path, and doesn't depend on that path. Both are means over the current's directions in the face, unless one is named. A point defect's cross-section is the rise in drift_lost over the flat bare face's, times the area for each defect. The atoms are frozen. Left out are roughness on scales beyond the cell, any conduction by surface states or by a covering layer itself, collisions while an electron lingers at the face, and a thin film's own quantised bands. This method missed its lab check. The main method differed from 14 measured rises in resistivity of thin single-crystal films, of 6 elemental metals, by a factor of 1.8 on average (all too low), with a guessed roughness or cover and the other face diffuse. In the one magnet it was over fourfold too low. It differed from 12 measured effects of covering or roughening a face by a factor of 2.0 on average, and on differences between one metal's covers did hardly better than predicting none. Nearly all of those measurements are from one laboratory. No compound has a firm check. Earlier calculations of scattering at faces missed too. For adsorbates in eight small cells, a cutoff of 570 eV, a thicker slab and a denser self-consistent mesh each moved drift_lost by at most 1.5%, four times the summed k-points by at most 3% (but one bare face's by 7%), and a deeper and finer relaxation by at most 6%. Cells 1.5 times as wide moved it by at most 3% for four rough faces and by +13% for an oxidised one, and raised four lone adsorbates' cross-sections by 0 to 23%. A smearing of 0.2 eV can itself change a face's reflections. Quantum wave packets, in tight-binding models fitted to DFT, were run on wide unrelaxed films 4 to 10 nm thick, with a lifetime of 15 fs. Their rise over the bulk's resistivity was the following multiple of this model's for the same finite film: 1.07 to 1.4 for rough Cu(111) and Cu(100), 1.4 to 1.6 for rough Rh(111), 1.6 to 2.4 for rough Mo(100), 0.8 to 0.9 for flat Cu(111), 1.2 to 1.3 for flat Rh(111), and 1.6 to 1.9 for flat Mo(100). On flat Cu(100) they gave a rise of 2 to 4%, where this model gives under 0.5%."], "members": [{"member": "Cu(111)"}, {"member": "Al(111)"}, {"member": "CoAl(110)"}, {"member": "CoSi2(111), ending in Si that lies 0.77 Å above the next layer, of Co"}, {"member": "CuAl2(110), ending in Al that lies 1.35 Å above the next layer, of Al (cut 1)"}, {"member": "Ir(111)"}, {"member": "IrAl(110)"}, {"member": "Mo(110)"}, {"member": "NiAl(110)"}, {"member": "NiSi(010)"}, {"member": "NiSi2(111), ending in Si that lies 0.78 Å above the next layer, of Ni"}, {"member": "Rh(111)"}, {"member": "RhAl(110)"}, {"member": "Ru(0001)"}, {"member": "RuAl(110)"}, {"member": "TiSi2(001)"}, {"member": "W(110)"}]}, {"quantity": "one face's added resistivity times the film's thickness, in µΩ cm nm", "methods_and_checks": ["Plane-wave PAW DFT in the DFT code gave the probabilities with which the face reflects each Bloch state at the Fermi level of a half-infinite crystal into each other one. Boltzmann's equation then gave what that costs a current along the face, with the crystal's own band velocities and one mean free path for all states. Nothing is fitted. Structures were relaxed in r²SCAN (with rVV10 under a sheet), in cells about 1 nm wide, but for steps and ordered layers. A learned potential first relaxed any defects and roughness, and annealed or melted any cover that was laid at random, which may have ordered. All methods share those structures. Faces and their endings were chosen by their geometry, and not by their energies. drift_lost is 0 for a face that keeps every electron's velocity along it, and 1 for a diffuse one, and it passes 1 where electrons are turned back. One minus it is the specularity that gives a thick film the same resistivity under Fuchs' boundary condition on this crystal's own Fermi surface. That isn't the one that the free-electron formula would fit, nor the share that keeps its wavevector. The added resistivity times the thickness is for one such face on a film that is much thicker than the mean free path, and doesn't depend on that path. Both are means over the current's directions in the face, unless one is named. A point defect's cross-section is the rise in drift_lost over the flat bare face's, times the area for each defect. The atoms are frozen. Left out are roughness on scales beyond the cell, any conduction by surface states or by a covering layer itself, collisions while an electron lingers at the face, and a thin film's own quantised bands. This method missed its lab check. The main method differed from 14 measured rises in resistivity of thin single-crystal films, of 6 elemental metals, by a factor of 1.8 on average (all too low), with a guessed roughness or cover and the other face diffuse. In the one magnet it was over fourfold too low. It differed from 12 measured effects of covering or roughening a face by a factor of 2.0 on average, and on differences between one metal's covers did hardly better than predicting none. Nearly all of those measurements are from one laboratory. No compound has a firm check. Earlier calculations of scattering at faces missed too. For adsorbates in eight small cells, a cutoff of 570 eV, a thicker slab and a denser self-consistent mesh each moved drift_lost by at most 1.5%, four times the summed k-points by at most 3% (but one bare face's by 7%), and a deeper and finer relaxation by at most 6%. Cells 1.5 times as wide moved it by at most 3% for four rough faces and by +13% for an oxidised one, and raised four lone adsorbates' cross-sections by 0 to 23%. A smearing of 0.2 eV can itself change a face's reflections. Quantum wave packets, in tight-binding models fitted to DFT, were run on wide unrelaxed films 4 to 10 nm thick, with a lifetime of 15 fs. Their rise over the bulk's resistivity was the following multiple of this model's for the same finite film: 1.07 to 1.4 for rough Cu(111) and Cu(100), 1.4 to 1.6 for rough Rh(111), 1.6 to 2.4 for rough Mo(100), 0.8 to 0.9 for flat Cu(111), 1.2 to 1.3 for flat Rh(111), and 1.6 to 1.9 for flat Mo(100). On flat Cu(100) they gave a rise of 2 to 4%, where this model gives under 0.5%."], "members": [{"member": "Cu(111)"}, {"member": "Al(111)"}, {"member": "CoAl(110)"}, {"member": "CoSi2(111), ending in Si that lies 0.77 Å above the next layer, of Co"}, {"member": "CuAl2(110), ending in Al that lies 1.35 Å above the next layer, of Al (cut 1)"}, {"member": "Ir(111)"}, {"member": "IrAl(110)"}, {"member": "Mo(110)"}, {"member": "NiAl(110)"}, {"member": "NiSi(010)"}, {"member": "NiSi2(111), ending in Si that lies 0.78 Å above the next layer, of Ni"}, {"member": "Rh(111)"}, {"member": "RhAl(110)"}, {"member": "Ru(0001)"}, {"member": "RuAl(110)"}, {"member": "TiSi2(001)"}, {"member": "W(110)"}]}]}